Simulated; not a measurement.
{"formula": "PtSi3As2", "space_group": "P1", "property": "point defect", "of": {"defect": "Si vacancy", "site": ["Si", "1a", 0.1945, 0.7468, 0.8361]}, "method": {"name": "r²SCAN supercell at one k-point, searched from several starting structures in PBEsol, corrected for its size, and set against HSE06's band edges", "program": "VASP 6.6.1, with our DFT code for the band edges and the permittivity, and pydefect 0.10.1 for the correction"}, "notes": ["Two or more of the vacancy's holes can bond the anions around it in many ways, and the search began from few of those. In our tests on cations' vacancies a wider one lowered some states by over 1 eV, and changed the stable charges of 25 of 38, mostly by adding a positive one low in the gap. So at the charges that hold that many holes the energy may be too high, and a stable charge or a level may be missing or wrong."], "caution": "Some of these results are doubtful; see the notes after them.", "structure": {"cell": {"a": 4.981, "b": 5.672, "c": 8.334, "alpha": 91.86, "beta": 93.25, "gamma": 108.06}, "sites": [["Pt", "1a", 0, 0, 0], ["Pt", "1a", 0.1417, 0.277, 0.428], ["Si", "1a", 0.1945, 0.7468, 0.8361], ["Si", "1a", 0.3239, 0.0518, 0.2341], ["Si", "1a", 0.4845, 0.312, 0.6563], ["Si", "1a", 0.7251, 0.6182, 0.102], ["Si", "1a", 0.8125, 0.2491, 0.1872], ["Si", "1a", 0.8188, 0.9044, 0.5021], ["As", "1a", 0.3373, 0.4081, 0.9124], ["As", "1a", 0.4394, 0.6853, 0.3144], ["As", "1a", 0.6402, 0.9866, 0.7515], ["As", "1a", 0.9402, 0.5613, 0.5942]], "relaxed_in": "r²SCAN", "starting_structure": "a calculated one from the Alexandria database"}, "values": {"host_band_gap_eV": 0.76, "stable_charges": [0, -1, -2], "further_charges_may_be_stable": true, "transition_levels": [{"charges": "0/-1", "above_valence_band_eV": null, "below_conduction_band_eV": null}, {"charges": "-1/-2", "above_valence_band_eV": 0.62, "below_conduction_band_eV": 0.15}], "formation_energy_with_fermi_level_at_valence_band_top_eV": {"+1": 2.16, "0": null, "-1": 2.31, "-2": 2.93, "-3": 4.12}, "formation_energy_with_fermi_level_in_mid_gap_eV": 1.93, "growth_for_these_energies": {"favours_the_defect": "most", "chemical_potentials_from_elements_at_0_K_eV": {"Si": -0.06}, "in_equilibrium_with": ["solid SiAs (structure by analogy)", "solid PtSiAs (structure by analogy)"]}, "opposite_growth": {"chemical_potentials_from_elements_at_0_K_eV": {"Si": 0.0}, "in_equilibrium_with": ["elemental Si"], "adds_to_formation_energy_eV": 0.06}, "unpaired_electrons": {"0": 0, "-1": 1, "-2": 0}}, "ground_state": {"method": "r²SCAN", "program": "our DFT code", "energy_above_hull_meV_per_atom": 0, "magnetic_order": "none"}, "notes_on_the_results": {"notes": ["Charges from +2 to −4 were calculated, in a supercell of 48 atoms whose images lie 10.0 Å apart. There, at one mean-value k-point, away from Γ, VASP relaxed 24 defect structures with PBEsol, and then, with r²SCAN, the best at each charge that the defect held. A relaxation stops, often at its first step in the second functional, once it is predicted to gain under 4 meV more in the first or 8 meV in the second, and that gain is counted. One that runs out of steps may have up to 50 meV left. The size correction (after Kumagai and Oba) uses a static permittivity of 19 to 22 by axis. Of three sites it is on the one that is lowest at a charge of 0, by 0.67 and 1.11 eV in PBEsol. Its other charges were started only there, and on another site its levels may differ. Of the six sites that Si has, only three were calculated.", "Aligned by the mean electrostatic potential, HSE06's valence-band top lies 0.18 eV below r²SCAN's, and its conduction-band bottom 0.07 eV above r²SCAN's, whose gap is 0.51 eV with the supercell's settings. These values leave out spin–orbit coupling, which hardly changes the ground state's gap. Unless it is said below, a deep level stays put while those edges move, so its depth changes by that edge's shift.", "No positive state was found to be stable in the gap (though the crossing (+1/0) lies only 0.22 eV inside the valence band).", "At a charge of 0, its 3 nearest As (at first 2.34 to 2.38 Å away) move about 0.2 Å inwards, and its nearest Pt (at first 2.40 Å away) moves about 0.15 Å outwards. At a charge of −1, with one unpaired electron and 44% of the atoms' spin on two As, its 3 nearest As (at first 2.34 to 2.38 Å away) move about 0.2 Å inwards, and its nearest Pt (at first 2.40 Å away) moves about 0.15 Å outwards. At a charge of −2, its 3 nearest As (at first 2.34 to 2.38 Å away) move about 0.2 Å inwards, and its nearest Pt (at first 2.40 Å away) moves about 0.15 Å outwards.", "At a charge of +2 it or the atoms near it can rearrange, but the best such structure that was found misses being stable by 0.55 eV where it comes nearest: one As atom nearby moves 1.1 Å towards the site, and then has 2 Si at 2.42 to 2.68 Å and 2 As at 2.47 to 2.65 Å.", "At a charge of 0 the defect can capture an electron from the conduction-band bottom, which frees 0.39 eV. Its luminescence isn't settled, since its level (0/−1) turns on whether one of its orbitals moves with a band edge, which is in doubt, so these numbers are only for information. The atoms then move, by 1.5 amu^½ Å in mass-weighted distance, and give 0.12 eV to phonons, so the emission peaks at 0.27 eV. Of that relaxation, 0.03 eV is the correction for the cell's size, mostly for the ions' polarisation beyond it. The motion and its forces are only those within the cell. By the forces that set off that motion, the phonons' mean energy is 28 meV, and so the Huang–Rhys factor is 4.2. That makes the band 0.13 eV wide at half its height in the cold, and 0.19 eV at 300 K. The two states' parabolas cross 0.16 eV up, which is the classical barrier to capture without light. Any error in HSE06's gap passes into these energies.", "This method has missed carriers that trap themselves on low-spin Co in its oxides, so it may miss one on Pt here, and a level near a band edge may in truth be deeper. That near the conduction-band bottom, and at so high a charge, (−1/−2) may not lie in the gap at all, given the error of the correction for the cell's size.", "These numbers aren't settled, and are only for information. With the Fermi level at the valence-band top, the formation energy came out at 2.49 eV at a charge of +2 and 1.94 eV at 0. Counted from the valence-band top, the runs put the level (0/−1) at 0.38 eV.", "The energy at a charge of 0 and the levels beside it aren't settled, since they turn on whether one of its orbitals shifts with a band edge from r²SCAN to HSE06. At a charge of −3, where it isn't stable, the last carriers may be the band's own, which only so small a cell holds near the defect. Only the nearest neighbours are listed, so longer bonds may be left out.", "The remaining notes are on the crystal's structure and ground state.", "At its size, the gap in r²SCAN is typically 20 to 40% too narrow, by our tests, and can be under half the real one."], "on_the_method": {"known_error": "This sort of defect wasn't checked systematically, but donors' levels deeper than 0.1 eV were 0.4 eV from measured ones on average, and anion vacancies' 0.6 eV; formation energies were 0.5 eV off for Schottky and Frenkel pairs, nearly all in halides, and a like calculation of neutral oxygen vacancies was 0.8 eV off."}}, "run_times": {"this_property": ["Our DFT code, r²SCAN single point (12 atoms, 48 k-points): 9 s on 4 vCPUs (AMD EPYC).", "Our DFT code, HSE06 single point with band energies (12 atoms, 80 k-points, bands at 9 k-points): 7.0 min on 16 vCPUs (Intel Xeon).", "Our DFT code, r²SCAN single point with band energies (12 atoms, 90 k-points, bands at 4 k-points): 41 s on 4 vCPUs (Intel Xeon).", "Our DFT code, r²SCAN DFPT Γ-point phonons, permittivity and Born charges with their ground state (12 atoms, 120 k-points, further k-points of its own for the field's response): 4.0 min on 16 vCPUs (AMD EPYC).", "pydefect, finite-size charge corrections, 26 runs: 2 to 3 s each on 4 vCPUs (AMD EPYC), summing to 60 s.", "Its runs, timed or not, include those on the perfect crystal, and any on an element, but not those behind its hull of competing phases."]}}